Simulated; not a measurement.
{"series": "Te on C's site in diamond, at each charge, as a scatterer of heat", "what_changes": "the charge", "about": "These values are gathered from the members' own records, and the series may have further members that aren't given here. A pair of members is compared in the methods that have both. The methods disagree on it if two put it in opposite orders, each by more than any stated margin, and it's otherwise too close to tell if one is within that margin. Signs are counted likewise. A percentage is null where the mean size is within the margin. Agreement between methods doesn't show that they're right.", "quantities": [{"quantity": "the thermal resistivity that 1e20 defects per cm³ add at 300 K, in m K/kW", "methods_and_checks": ["Each value is from VASP's force constants in that method, our T-matrix for one defect, and phono3py's Boltzmann equation, with our own sum over the three lowest branches. HSE06 and PBEsol take part of their force constants from r²SCAN, so the three aren't independent. Scattering by free carriers is left out, and for dopants that give them the measured added resistivity is typically four times r²SCAN's. For other impurities r²SCAN's is typically off by a factor of 1.6, either way. Both missed our pass mark of 1.5. Defects nearly always lower the conductivity, so the tally of signs says little here."], "members": [{"member": "a charge of +2", "r²SCAN": 1.81, "HSE06": 1.68, "PBEsol": 1.77}, {"member": "a charge of +1", "r²SCAN": 2.45}, {"member": "a charge of −1", "note": "In r²SCAN the guest has moved 0.6 Å off the site of the C that it replaces, so it isn't a plain substitution.", "r²SCAN": 2.73, "HSE06": 2.55, "PBEsol": 2.83}], "agreement": {"all methods": {"on_each_member's_sign": {"agree": 2, "disagree": 0}, "on_each_pair's_order": {"agree": 1, "disagree": 0}}, "HSE06 against r²SCAN": {"on_each_member's_sign": {"agree": 2, "disagree": 0}, "on_each_pair's_order": {"agree": 1, "disagree": 0}, "mean_difference": -0.155, "mean_absolute_difference_as_percent_of_the_mean_size": 6.8, "mean_absolute_difference_in_changes_between_members_as_percent_of_their_mean_size": 5.4}, "PBEsol against r²SCAN": {"on_each_member's_sign": {"agree": 2, "disagree": 0}, "on_each_pair's_order": {"agree": 1, "disagree": 0}, "mean_difference": 0.03, "mean_absolute_difference_as_percent_of_the_mean_size": 3.1, "mean_absolute_difference_in_changes_between_members_as_percent_of_their_mean_size": 15.2}}}, {"quantity": "the fall in the conductivity, as a mean over directions, at 300 K with 1e20 defects per cm³, in per cent", "methods_and_checks": ["Each value is from VASP's force constants in that method, our T-matrix for one defect, and phono3py's Boltzmann equation, with our own sum over the three lowest branches. HSE06 and PBEsol take part of their force constants from r²SCAN, so the three aren't independent. Scattering by free carriers is left out, and for dopants that give them the measured added resistivity is typically four times r²SCAN's. For other impurities r²SCAN's is typically off by a factor of 1.6, either way. Both missed our pass mark of 1.5. Defects nearly always lower the conductivity, so the tally of signs says little here."], "members": [{"member": "a charge of +2", "r²SCAN": 80.3, "HSE06": 80.8, "PBEsol": 79.8}, {"member": "a charge of +1", "r²SCAN": 84.7}, {"member": "a charge of −1", "note": "In r²SCAN the guest has moved 0.6 Å off the site of the C that it replaces, so it isn't a plain substitution.", "r²SCAN": 86.0, "HSE06": 86.5, "PBEsol": 86.3}], "agreement": {"margin": 1.0, "all methods": {"on_each_member's_sign": {"agree": 2, "disagree": 0}, "on_each_pair's_order": {"agree": 1, "disagree": 0}}, "HSE06 against r²SCAN": {"on_each_member's_sign": {"agree": 2, "disagree": 0}, "on_each_pair's_order": {"agree": 1, "disagree": 0}, "mean_difference": 0.5, "mean_absolute_difference_as_percent_of_the_mean_size": 0.6, "mean_absolute_difference_in_changes_between_members_as_percent_of_their_mean_size": 0.0}, "PBEsol against r²SCAN": {"on_each_member's_sign": {"agree": 2, "disagree": 0}, "on_each_pair's_order": {"agree": 1, "disagree": 0}, "mean_difference": -0.1, "mean_absolute_difference_as_percent_of_the_mean_size": 0.5, "mean_absolute_difference_in_changes_between_members_as_percent_of_their_mean_size": 14.0}}}, {"quantity": "the guest's mean stiffness against being moved alone, as a change in per cent from that of the atom that it replaces", "methods_and_checks": ["Each value is from VASP's force constants in that method, our T-matrix for one defect, and phono3py's Boltzmann equation, with our own sum over the three lowest branches. HSE06 and PBEsol take part of their force constants from r²SCAN, so the three aren't independent. Scattering by free carriers is left out, and for dopants that give them the measured added resistivity is typically four times r²SCAN's. For other impurities r²SCAN's is typically off by a factor of 1.6, either way. Both missed our pass mark of 1.5."], "members": [{"member": "a charge of +2", "r²SCAN": 30.0, "HSE06": 25.0, "PBEsol": 26.0}, {"member": "a charge of +1", "r²SCAN": 16.0}, {"member": "a charge of −1", "note": "In r²SCAN the guest has moved 0.6 Å off the site of the C that it replaces, so it isn't a plain substitution.", "r²SCAN": 0.0, "HSE06": -3.0, "PBEsol": -2.0}], "agreement": {"margin": 2.0, "all methods": {"on_each_member's_sign": {"agree": 1, "disagree": 0, "too_close_to_tell": 1}, "on_each_pair's_order": {"agree": 1, "disagree": 0}}, "HSE06 against r²SCAN": {"on_each_member's_sign": {"agree": 1, "disagree": 0, "too_close_to_tell": 1}, "on_each_pair's_order": {"agree": 1, "disagree": 0}, "mean_difference": -4.0, "mean_absolute_difference_as_percent_of_the_mean_size": 26.7, "mean_absolute_difference_in_changes_between_members_as_percent_of_their_mean_size": 6.7}, "PBEsol against r²SCAN": {"on_each_member's_sign": {"agree": 1, "disagree": 0, "too_close_to_tell": 1}, "on_each_pair's_order": {"agree": 1, "disagree": 0}, "mean_difference": -3.0, "mean_absolute_difference_as_percent_of_the_mean_size": 20.0, "mean_absolute_difference_in_changes_between_members_as_percent_of_their_mean_size": 6.7}}}]}